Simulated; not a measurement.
{"fragment": "I", "formula": "I", "covered_by": "Cl*, 6 in the cell, or 4.8 a nm²", "face": "tetragonal WSi₂(112)", "about": "Part of a network of reactions for the thermal atomic layer deposition of WSi2 on itself. The slab was cut from the crystal at rev-vdW-DF2's lattice (a = 3.226, c = 7.858 Å), and is 8.4 Å thick, with its lowest 57% of atoms held and Si outermost. In rev-vdW-DF2 it had the lowest surface energy of 19 endings of 9 low-index faces that aren't polar, each in its smallest cell, at chemical potentials midway between those of the film's equilibria with its two neighbouring solids. In rev-vdW-DF2's tests of this slab with Cl, CO and an adatom, a finer k-mesh than the energies' moved an energy of adsorption by up to 0.005 eV (0.3%), a wider cell (where the site was the same) by 0.04 eV (2.4%), and more held layers by 0.09 eV (5.5%), where the percentages are of those energies' mean size. Its outer atoms shift off their symmetric places, in patterns that lie within 0.02 eV a cell of one another. The film is taken to be this form of the crystal, though it may grow in another, or be amorphous.", "method": "Plane-wave PAW DFT in our DFT code. rev-vdW-DF2 made the structures and vibrations, from starts that learned potentials proposed, and r²SCAN+rVV10, optB88-vdW and RPBE are single points on those structures. optB88-vdW is close kin to rev-vdW-DF2, so their agreement shows little. RPBE has no dispersion, so it binds large fragments too weakly, to the slab and to each other. A star marks what is adsorbed. Energies are electronic, with no zero-point energy unless they say so. PET-MAD ran with D3 dispersion. The slab is W24Si60, with its lowest 48 atoms held, in a cell of 1.24 nm² by 25 Å, with a dipole correction. Its k-mesh is 2×2 shifted for structures and 3×3 for energies, which are extrapolated from a Gaussian smearing of 0.2 eV. Each energy had a search for lower electronic states. rev-vdW-DF2's also tested for a magnet, and the other methods have spin only where it found one. In a bond or a structure the slab's atoms are marked (s) and the layer's (l), and z is from the slab's highest atom under the layer alone. Atoms count as bonded within 1.22 times the sum of their covalent radii plus 0.1 Å, and hollows of different stacking aren't told apart. Wavenumbers are with the slab held still, so by the reduced mass the stretch of a bond to one of its atoms is too low, by up to about half where that atom is much the lighter. The layer is held still too, so the stretch of a heavy atom's bond to one of its light atoms can be several times too low. The layer's copies are spectators, and whatever the equation names is added to them. Every structure has that same count, which stay whole on the slab but are arranged anew, and its energy is taken against the layer alone, as its own search arranged it, which needn't be the lowest way. What is added can squeeze the spectators into the rest of a small cell, which can cost more than on a wide face at this coverage. Only a metal atom that is added, bare or in a complex, may bond to spectators, and not if one of its ligands is their like. Any other bond to one counts as another species, and so as another step. Whether such a layer would form, or last at a process's temperature, isn't tested here.", "the_layer_alone_in_rev-vdW-DF2": {"copies_by_their_bonds": {"Cl to 1 Si": 6}}, "known_errors": ["Against 9 binding energies of H, O and small molecules on Ru, Rh and Ir, derived from measurements, the mean absolute error was 0.33 eV (29% of the mean size) in rev-vdW-DF2, 0.49 (43%) in r²SCAN+rVV10, 0.33 (29%) in optB88-vdW and 0.29 (25%) in RPBE. In rev-vdW-DF2, all of them were too strong. RPBE's error is mostly that of NH₃ and two alkanes, which it binds too weakly or not at all. In rev-vdW-DF2, 7 differences between them of over 0.2 eV (0.61 on average) were 25% off, and 100% had the right sign. So rev-vdW-DF2 missed our pass mark (0.2 eV and 25%, with differences under 50% off and 85% right in sign). Trends between faces are barely tested. No measured case had a halogen, a precursor or a large ligand, or was on Mo or a compound.", "That check is of clean faces. Among spectators only two values were checked, water's binding among O on Ru and CO's barrier to burning among O on Rh (with 0.44 of a layer, against the measured 0.5), and the mean absolute error was 0.18 eV (20% of the mean size) in rev-vdW-DF2, 0.33 (37%) in r²SCAN+rVV10, 0.18 (21%) in optB88-vdW and 0.27 (30%) in RPBE. These are too few for a pass.", "A lower arrangement may exist. A fragment that is no step's reactant has seldom had such a start.", "Of 161 random states and tops on covered faces, a search twice as long from another seed found one lower by over 0.1 eV for 29 (18%), by 1.12 eV at most, and only a higher one for 25. It found one for 1 of the 2 that had none.", "In 14 random cases with no spin in the narrower cells, VASP's r²SCAN+rVV10 gave the saddles' heights over their two ends within 0.008 eV of this program's on average (1.0% of their mean size), and 0.04 eV at worst."], "search": "The learned potential PET-MAD relaxed 62 starts, and then 32 changes to the lowest. Another learned potential relaxed the lowest again. DFT relaxed 5 of the proposed structures.", "reaction": "I(g) → I*", "its_energy_eV": {"covered": {"rev-vdW-DF2": -1.98, "r²SCAN+rVV10": -2.04, "optB88-vdW": -2.05, "RPBE": -1.14, "range": "0.91 eV, 50% of their mean size (0.07 eV without RPBE)", "signs": "agree"}, "clean": {"rev-vdW-DF2": -2.75, "r²SCAN+rVV10": -2.84, "optB88-vdW": -2.76, "RPBE": -2.35}}, "rise_from_the_clean_face_eV": {"rev-vdW-DF2": 0.77, "r²SCAN+rVV10": 0.8, "optB88-vdW": 0.7, "RPBE": 1.22, "range": "0.52 eV, 60% of their mean size (0.10 eV without RPBE)", "signs": "agree"}, "in_rev-vdW-DF2": {"bonded": "I to 1 Si", "bonded_on_the_clean_face": "I to 1 Si", "bonds_to_the_slab_Å": {"I1–Si(s)": [2.49]}, "bader_charge_e": -0.41, "work_function_eV": {"the_layer_alone": 5.74, "with_it": 5.5}, "to_the_nearest_spectators_Å": ["I1–Cl(l) 4.49", "I1–Cl(l) 4.53", "I1–Cl(l) 4.57"], "structure_Å": "I1 0.00 0.00 2.47; Si(s) -0.04 0.00 -0.01; Cl(l) 2.94 -3.37 2.09; Cl(l) 3.21 3.18 2.08; Cl(l) -3.27 3.17 2.09"}, "notes_on_the_results": {"doubts": ["I*, with the layer, moves an atom of the slab by about 1.35 Å, so it doesn't simply lie on the face as that was cut."]}, "run_times": ["a search for a fragment's layers with the learned potential PET-MAD (102 atoms): 2,910 s on 16 vCPUs (AMD EPYC).", "anneals by molecular dynamics, and relaxations with a learned potential, and not DFT (90 atoms): 103 s on one shared H100.", "relaxations with a learned potential, and not DFT, 2 runs (90 to 91 atoms): 1 s each on one shared H100.", "rev-vdW-DF2 relaxation of a slab in our DFT code, 8 runs (90 to 91 atoms): 57 to 266 s each on 16 vCPUs (AMD EPYC, Intel Xeon).", "rev-vdW-DF2 single point on a slab in our DFT code, with a search for lower electronic states, 3 runs (90 to 91 atoms): 26 to 813 s each on 16 vCPUs (AMD EPYC, Intel Xeon).", "a search for a fragment's poses with the learned potential PET-MAD (85 atoms): 53 s on 16 vCPUs (AMD EPYC).", "a search for a fragment's poses among spectators with the learned potential PET-MAD (91 atoms): 381 s on 16 vCPUs (Intel Xeon).", "r²SCAN+rVV10 single point on a slab in our DFT code, with a search for lower electronic states, 2 runs (90 to 91 atoms): 116 to 180 s each on 16 vCPUs (AMD EPYC, Intel Xeon).", "optB88-vdW single point on a slab in our DFT code, with a search for lower electronic states, 2 runs (90 to 91 atoms): 46 to 94 s each on 16 vCPUs (AMD EPYC, Intel Xeon).", "RPBE single point on a slab in our DFT code, with a search for lower electronic states, 2 runs (90 to 91 atoms): 36 to 59 s each on 16 vCPUs (AMD EPYC, Intel Xeon).", "rev-vdW-DF2 force constants of an adsorbate by finite differences in our DFT code (91 atoms): 94 s on 16 vCPUs (AMD EPYC)."]}